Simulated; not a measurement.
{"formula": "Y4MgRh3O12", "space_group": "P-1", "property": "magnetic moments under pressure", "method": {"name": "r²SCAN, from cells of slightly less and more volume with the shape and atoms relaxed, at 0 K", "program": "dft", "known_error": "In our tests of r²SCAN on three strongly magnetic metals, the net moment's fall with pressure was within 12% of the measured one in two of them, but three times too small in YFe₂, and in 29 crystals whose d ln m/d ln V was 1 or more, another meta-GGA found no magnetic order in half, and typically differed by a factor of two in the rest."}, "notes": ["The remaining notes are on the crystal's structure and ground state.", "Without a U, r²SCAN can turn an insulating oxide or halide with moments into a metal.", "r²SCAN can give a metal moments that are too large, or that the real one lacks, and can choose the wrong order."], "caution": "The crystal's structure or ground state is in some doubt; see the notes after the results.", "structure": {"cell": {"a": 5.251, "b": 5.691, "c": 7.605, "alpha": 89.88, "beta": 90.47, "gamma": 90.66}, "sites": [["Y", "2i", 0.0276, 0.4202, 0.7599], ["Y", "2i", 0.4787, 0.9255, 0.7589], ["Mg", "1a", 0, 0, 0], ["Rh", "1b", 0, 0, 0.5], ["Rh", "1e", 0.5, 0.5, 0], ["Rh", "1h", 0.5, 0.5, 0.5], ["O", "2i", 0.1202, 0.9537, 0.2523], ["O", "2i", 0.1854, 0.6914, 0.9473], ["O", "2i", 0.1871, 0.6953, 0.5679], ["O", "2i", 0.3156, 0.1942, 0.5639], ["O", "2i", 0.3182, 0.1922, 0.9441], ["O", "2i", 0.3741, 0.4518, 0.2494]], "relaxed_in": "r²SCAN", "starting_structure": "a guess, made by putting other elements into another crystal's structure, and relaxing or resizing it with learned potentials"}, "values": {"log_moment_slope_with_log_volume": 0.13, "hydrostatic_bulk_modulus_GPa": 190}, "ground_state": {"method": "r²SCAN", "program": "dft", "energy_above_hull_meV_per_atom": 10, "magnetic_order": "ferromagnetic", "kind_of_order_is_decided_in_this_method": false}, "notes_on_the_results": {"notes": ["With 2% less and more volume (steps of 0.02 in ln V), and the shape and atoms relaxed, in the same magnetic order, the pressure changes by +3.97 and −3.62 GPa, which is a bulk modulus of 190 GPa. Each 1% of volume changes a by 0.42%, b by 0.15% and c by 0.43%, and the angles too.", "The integral of the spin density's size, which is 0.05 μB per atom, changes by −0.25% when squeezed and by +0.29% when stretched, so d ln m/d ln V is 0.13. The net moment doesn't change.", "The remaining notes are on the crystal's structure and ground state.", "The magnetic order is undecided, since the lowest states are too close to rank with confidence.", "The ground state's Fermi level lies about 0.2 eV below a gap of about 0.9 eV, with 1 hole between them for every 20 atoms."]}, "run_times": {"this_property": ["r²SCAN relaxation in a fixed cell, 11 runs (20 atoms, 400 k-points, spin-polarised): from 97 s (2 steps) to 3.2 min (5 steps) on 16 vCPUs (AMD EPYC), summing to 24 min."]}}